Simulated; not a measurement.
{"formula": "CaGeS2", "space_group": "Pmc2_1", "property": "lattice thermal conductivity", "of": {"temperature_K": 600}, "method": {"name": "the phonons' Boltzmann equation with three-phonon, four-phonon and isotope scattering, and wave-like tunnelling between branches, on forces from r²SCAN", "program": "The DFT code, phono3py 4.13 and FourPhonon 1.3, with our own scripts for the force constants", "known_error": "In our test of r²SCAN near 300 K on 7 crystals with such strongly damped phonons, it was typically a factor of 1.4 from the measured value, and mostly too low."}, "notes": ["The crystal is taken as perfectly ordered, and any mixing of its elements on one kind of site, as in a solid solution, would usually lower the conductivity, and greatly if their masses differ widely.", "The conductivity is a mean over directions, for the perfect lattice as it is at 0 K, whether or not that survives to this temperature.", "The force constants were fitted to the forces in 178 randomly displaced supercells, with Born charges found by perturbation theory with r²SCAN.", "The strongest bonds set the cubic forces' share, which says little of a loosely held atom.", "The carriers' medians are weighted by the heat that each mode carries, and that of the free path needn't be the product of the other two. These medians follow whichever modes still carry the heat, so more scattering can raise them.", "The carriers' speed along a direction is only its part that way, and the figures that name no direction are of the mean.", "Branches are counted from the lowest at each wavevector.", "The phonons' mesh has 1,275 wavevectors, and a listed mode's share of the heat is that of all its equivalent wavevectors together. The modes nearest Γ also stand for the longer waves that the mesh misses, so their shares, and those of the lowest frequencies, depend on the mesh. The four-phonon rates are sampled at random, so the lifetime and share of a mode that is scattered mostly that way can be far off.", "Tunnelling between branches is in the conductivity, and is left out of the shares of the heat and of the medians.", "An element's sites are numbered in the order in which the structure lists them.", "Wavevectors q are in the reciprocal axes of the conventional cell."], "caution": "Some of these results are doubtful; see the notes after them.", "structure": {"cell": {"a": 3.929, "b": 3.971, "c": 10.846}, "sites": [["Ca", "2a", 0, 0.1901, 0], ["Ge", "2b", 0.5, 0.3786, 0.2346], ["S", "2a", 0, 0.2402, 0.7252], ["S", "2b", 0.5, 0.3097, 0.4454]], "relaxed_in": "r²SCAN", "starting_structure": "a calculated one from the Open Quantum Materials Database"}, "values": {"conductivity_W_per_m_K": 1.4, "conductivity_by_axis_W_per_m_K": {"a": 1.8, "b": 1.4, "c": 0.88}, "isotopically_pure_conductivity_W_per_m_K": 1.4, "conductivity_in_100_nm_grains_W_per_m_K": 1.3, "conductivity_by_axis_within_one_100_nm_grain_W_per_m_K": {"a": 1.6, "b": 1.3, "c": 0.81}, "frequency_below_which_heat_is_carried_in_100_nm_grains_cm-1": {"50%": 72, "90%": 216}, "percent_of_heat_by_the_lowest_three_branches_in_100_nm_grains": 51, "lattice_thermal_diffusivity_mm2_per_s": 0.71, "isochoric_heat_capacity_MJ_per_m3_K": 1.92, "heat_carriers": {"median_free_path_nm": 3.9, "median_speed_km_per_s": 2.5, "median_lifetime_ps": 1.6, "percent_of_heat_capacity_that_carries_half_the_heat": 2.5}, "heat_carriers_along_the_best_direction": {"median_speed_km_per_s": 2.2, "median_lifetime_ps": 1.6, "percent_of_heat_capacity_that_carries_half_the_heat": 1.4}, "heat_carriers_along_the_worst_direction": {"median_speed_km_per_s": 1.8, "median_lifetime_ps": 1.5, "percent_of_heat_capacity_that_carries_half_the_heat": 0.84}, "frequency_below_which_heat_is_carried_cm-1": {"50%": 68, "90%": 210}, "percent_of_heat_by_frequency_cm-1": {"0 to 25": 11, "25 to 50": 25, "50 to 75": 20, "75 to 100": 11, "100 to 125": 8, "125 to 150": 7, "150 to 175": 4, "175 to 200": 3, "200 to 225": 4, "225 to 250": 3, "over 250": 5}, "percent_of_heat_by_branch": {"1": 23, "2": 19, "3": 14, "4": 6, "5": 6, "6": 3, "7 to 24": 30}, "modes_that_carry_the_most_heat": [{"branch": 3, "at": "q = (1/17, 0, 0)", "equivalent_wavevectors": 2, "frequency_cm-1": 26, "speed_km_per_s": 5.2, "lifetime_ps": 12, "percent_of_heat": 1.9}, {"branch": 1, "at": "q = (1/17, 0, 0)", "equivalent_wavevectors": 2, "frequency_cm-1": 15, "speed_km_per_s": 3.0, "lifetime_ps": 33, "percent_of_heat": 1.7}, {"branch": 3, "at": "q = (0, 1/15, 0)", "equivalent_wavevectors": 2, "frequency_cm-1": 27, "speed_km_per_s": 4.7, "lifetime_ps": 9.2, "percent_of_heat": 1.4}, {"branch": 2, "at": "q = (0, 0, 1/5)", "equivalent_wavevectors": 2, "frequency_cm-1": 18, "speed_km_per_s": 2.9, "lifetime_ps": 20, "percent_of_heat": 1.3}, {"branch": 2, "at": "q = (1/17, 1/15, 0)", "equivalent_wavevectors": 4, "frequency_cm-1": 20, "speed_km_per_s": 2.8, "lifetime_ps": 14, "percent_of_heat": 1.2}, {"branch": 3, "at": "q = (1/17, 0, 1/5)", "equivalent_wavevectors": 4, "frequency_cm-1": 40, "speed_km_per_s": 4.5, "lifetime_ps": 4.5, "percent_of_heat": 1.1}, {"branch": 2, "at": "q = (1/17, 0, 0)", "equivalent_wavevectors": 2, "frequency_cm-1": 19, "speed_km_per_s": 3.9, "lifetime_ps": 12, "percent_of_heat": 1.1}, {"branch": 1, "at": "q = (1/17, 1/15, 1/5)", "equivalent_wavevectors": 8, "frequency_cm-1": 20, "speed_km_per_s": 2.5, "lifetime_ps": 8.2, "percent_of_heat": 1.1}], "heat_capacity_weighted_anharmonic_linewidth_percent_of_frequency": 6.8, "cubic_forces_at_classical_thermal_displacements_percent_of_harmonic": 28, "four_phonon_percent_of_heat_carrying_phonons_scattering": 16, "tunnelling_percent_of_conductivity": 22}, "ground_state": {"method": "r²SCAN", "program": "dft", "energy_above_hull_meV_per_atom": 87, "magnetic_order": "none"}, "notes_on_the_results": {"notes": ["The conductivity would be 17% higher without four-phonon scattering, and 1% lower in the relaxation-time approximation.", "Our own correction for the longest sound waves, which phono3py's mesh samples poorly, gives 6% of the conductivity.", "The grains' walls are taken to scatter every phonon. The conductivity in grains includes 0.30 W/(m K) of tunnelling, which was calculated again with the walls' scattering added to the modes' widths. The values by axis within one grain include tunnelling.", "Tunnelling isn't calculated again for the mean values without four-phonon scattering and with one isotope of each element, but is held at 0.30 W/(m K).", "By the fitted force constants, the lowest optical mode at Γ is 43 cm⁻¹, moving the atoms mostly along b, with 41% of its kinetic energy on Ge, 37% on S (19% on S1 and 18% on S2) and 22% on Ca; and the lowest mode of the waves that double the cell, at q = (0, 0, 1/2), is 30 cm⁻¹, moving the atoms mostly along b, with 41% of its kinetic energy on Ge, 36% on S (19% on S2 and 18% on S1) and 22% on Ca. Under 40 cm⁻¹ the fit can be off by tens of cm⁻¹, and can hide a weak instability. A mode can be low because its atoms are heavy, so these shares needn't show which atom is held most loosely.", "At 600 K its phonons are strongly damped. Heat then also shifts their frequencies, which is left out, and can change the value by a third or more.", "A separate calculation of its harmonic spectrum, by frozen waves, found no imaginary mode at its own wavevectors.", "The remaining notes are on the crystal's structure and ground state.", "At its size, the gap in r²SCAN is typically 20 to 40% too narrow, by our tests, and can be under half the real one."]}, "run_times": {"this_property": ["Drawing of randomly displaced supercells: 1 s on 4 vCPUs (AMD EPYC).", "r²SCAN single point, 144 runs: from 9 s (24 atoms, 12 k-points) to 26 s (40 atoms, 2×2×2 k-mesh) on 4 vCPUs (AMD EPYC), summing to 40 min.", "r²SCAN single point, 38 runs: from 6 s (40 atoms, 12 k-points) to 15 s (40 atoms, 18 k-points) on 16 vCPUs (AMD EPYC), summing to 5.9 min.", "r²SCAN DFPT permittivity and Born charges with their ground state (8 atoms, 128 k-points, 1,000-point k-mesh for the density and further k-points of its own for the field's response): 1.7 min on 16 vCPUs (Intel Xeon).", "phono3py and FourPhonon, phonon Boltzmann transport with three-phonon scattering and randomly sampled four-phonon processes, after a fit of force constants to given forces (8 atoms, 1,275 three-phonon q-points): 3.6 min on 16 vCPUs (AMD EPYC).", "Together these used 5.7 vCPU-hours."]}}